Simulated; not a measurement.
{"formula": "U3Pt4", "space_group": "R-3", "property": "Bader charges", "method": {"name": "r²SCAN, with Bader's analysis of the density", "program": "our DFT code", "known_error": "In our tests on over 100 crystals, our DFT code's and VASP's mean charges of an element differed by 0.01 e in the median, and by about 0.3 e at most, in perchlorates, where our DFT code's match a calculation with all the electrons."}, "notes": ["Sites are numbered by element in the order of the structure's list, and are given only where an element's atoms differ by 0.05 e or more.", "A Bader charge is not an oxidation state: in a salt it's usually smaller, and in an alloy it also counts how the atoms share the space.", "Our own script averages the atoms' charges, and gives any maximum of the density on a bond between two like atoms of a non-metal or metalloid to those atoms.", "Electrons between the atoms, as in an electride, count as an atom's unless the density has a maximum there.", "The values leave out spin–orbit coupling.", "The remaining notes are on the crystal's structure and ground state.", "A partly filled 5f shell has several states in r²SCAN, and a calculation can end in one that is up to 0.1 eV per atom above the lowest, with another gap and another ranking of the magnetic orders. In our tests, r²SCAN's volumes for metals with moments on uranium ran from 4% too small to 7% too large.", "DFT can miss strong correlation in the 5f bands of uranium, so the real states at the Fermi level may be quite different.", "r²SCAN can give a metal moments that are too large, or that the real one lacks, and can choose the wrong order."], "caution": "The crystal's structure or ground state is in some doubt; see the notes after the results.", "structure": {"cell": {"a": 13.442, "c": 5.692}, "sites": [["U", "18f", 0.0439, 0.2115, 0.2399], ["Pt", "3a", 0, 0, 0], ["Pt", "3b", 0, 0, 0.5], ["Pt", "18f", 0.0542, 0.2735, 0.7225]], "relaxed_in": "r²SCAN", "starting_structure": "a calculated one from the Open Quantum Materials Database"}, "values": {"mean_charges_e": {"U": 1.63, "Pt": -1.22}, "charges_of_unlike_sites_e": {"Pt1": -1.15, "Pt2": -1.07, "Pt3": -1.26}, "mean_basin_volumes_Å3": {"U": 19.4, "Pt": 22.6}}, "ground_state": {"method": "r²SCAN", "program": "our DFT code", "energy_above_hull_meV_per_atom": 18, "magnetic_order": "ferromagnetic"}, "notes_on_the_results": {"notes": ["The remaining notes are on the crystal's structure and ground state.", "The ground state's moments on uranium are the spins alone, without the orbital moments that spin–orbit coupling brings. The real moments on uranium, and their order, may be quite different, and in many such metals they vanish."]}, "run_times": {"this_property": ["Our DFT code, r²SCAN single point with Bader charges (14 atoms, 320 k-points, spin-polarised): 2.8 min on 16 vCPUs (AMD EPYC)."]}}